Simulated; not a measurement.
{"formula": "YSbO2S", "space_group": "P2_1/m", "property": "relaxed structure and formation energy", "method": {"name": "r²SCAN", "program": "dft", "known_error": "On oxides and halides in our tests, it missed measured formation enthalpies by 0.07 eV per atom and volumes by 1% on average. Its competing phases and elements may have used any of our builds. Put on one zero, their energies agreed within 0.13 meV per atom in nine of ten, but about one magnetic run in fifty ended in another state."}, "notes": ["A learned potential took the relaxation's first steps, and DFT finished it. No distortion of lower symmetry was looked for, except any that an order of spins or orbitals brings, so the crystal may be unstable against one.", "The values with spin–orbit coupling rest on a further run, with no atom moved. All the others leave it out.", "The hull is built from a list of measured and predicted phases of these elements, in the same method. Most of those were relaxed by a learned potential and then loosely by DFT, which in a few left the potential's cell as it was.", "In our tests the cohesive energies of 22 transition metals missed by 0.4 eV per atom on average, and a compound carries its elements' errors in proportion.", "A label such as O1 counts that element's sites, in the structure's order.", "Our list of phases has no other structure of this formula, so none was compared.", "The gap in r²SCAN is typically 20 to 30% too narrow, by our tests."], "structure": {"cell": {"a": 6.267, "b": 3.899, "c": 7.572, "beta": 105.17}, "sites": [["Y", "2e", 0.2056, 0.25, 0.4314], ["Sb", "2e", 0.1805, 0.25, 0.9067], ["O", "2e", 0.9865, 0.25, 0.6451], ["O", "2e", 0.9877, 0.25, 0.1068], ["S", "2e", 0.5721, 0.25, 0.3129]], "relaxed_in": "r²SCAN", "before_relaxation": {"source": "a calculated one from the Alexandria database", "space_group": "P2_1/m", "cell": {"a": 6.305, "b": 3.937, "c": 7.597, "beta": 105.36}, "sites": [["Y", "2e", 0.2062, 0.25, 0.4321], ["Sb", "2e", 0.1825, 0.25, 0.9074], ["O", "2e", 0.9844, 0.25, 0.6426], ["O", "2e", 0.9873, 0.25, 0.1078], ["S", "2e", 0.5691, 0.25, 0.309]]}}, "values": {"formation_energy_eV_per_atom": -2.229, "energy_above_hull_meV_per_atom": 85, "cohesive_energy_eV_per_atom": 5.29, "band_gap_eV": 2.29, "gap_is_direct": false, "least_direct_gap_eV": 2.96, "density_g_per_cm3": 5.11, "volume_Å3_per_atom": 17.85, "magnetic_order": "none", "formation_energy_with_spin_orbit_eV_per_atom": -2.221, "band_gap_with_spin_orbit_eV": 2.27, "least_direct_gap_with_spin_orbit_eV": 2.93, "dimensions_of_bonding": 3, "is_polar": false, "nearest_neighbours_Å": {"Sb–O": 2.04, "Y–O": 2.28, "Y–S": 2.68}, "neighbours": {"Y": "4 O (2 at 2.28, 1 at 2.38 and 1 at 2.48 Å) and 3 S (1 at 2.68 and 2 at 2.84 Å) [1 more S at 3.83 Å]", "Sb": "4 O (1 at 2.04, 1 at 2.17 and 2 at 2.21 Å) and 2 S at 3.21 Å [1 more S at 3.40 Å]", "O1": "1 Sb at 2.04 Å and 3 Y (2 at 2.28 and 1 at 2.38 Å)", "O2": "3 Sb (1 at 2.17 and 2 at 2.21 Å) and 1 Y at 2.48 Å", "S": "3 Y (1 at 2.68 and 2 at 2.84 Å) and 2 Sb at 3.21 Å"}, "shortest_distances_of_other_pairs_Å": {"Sb–Sb": 3.55, "Y–Y": 3.59, "Y–Sb": 3.6}, "lowest_mixture_of_other_formulas": [{"formula": "Y3SbO7", "space_group": "Cmcm", "share_of_atoms": 0.55, "formation_energy_eV_per_atom": -3.247, "structure_is_from": "the Materials Project"}, {"formula": "Sb2S3", "space_group": "Pnma", "share_of_atoms": 0.292, "formation_energy_eV_per_atom": -0.304, "structure_is_from": "the Materials Project"}, {"formula": "Y2O2S", "space_group": "P-3m1", "share_of_atoms": 0.125, "formation_energy_eV_per_atom": -3.516, "structure_is_from": "the Materials Project"}, {"formula": "Sb", "share_of_atoms": 0.033}], "energy_above_that_mixture_meV_per_atom": 85}, "notes_on_the_results": {"notes": ["Through its 4 O and 3 S, Y shares a face with 1 Sb, edges with 6 Y and 2 Sb, and corners with 5 Sb. Through its 4 O and 2 S, Sb shares a face with 1 Y, edges with 2 Y and 4 Sb, and corners with 5 Y.", "The formation energy is relative to hcp Y (ferromagnetic in r²SCAN, unlike the real metal; the moments lower that metal by about 40 meV per Y atom), rhombohedral Sb, O₂ molecules and orthorhombic S₈.", "No moments survive from a start with parallel spins.", "The band gap is indirect, from the zone-boundary point k = (0, 0, 0.5) to a point near k = (0.5, 0.38, −0.5). The least direct gap lies at the zone-boundary point k = (0, 0, 0.5). Here k is in the reciprocal axes of the conventional cell."]}, "run_times": {"relaxation_and_ground_state": ["The learned potential PET-MAD, first guess at the structure, which DFT may not use (10 atoms): 10 s on 4 vCPUs (AMD EPYC).", "r²SCAN single point, 3 runs (10 atoms): from 7 s (36 k-points) to 14 s (200 k-points) on 4 vCPUs (AMD EPYC), summing to 33 s.", "r²SCAN relaxation (10 atoms, 50 k-points, 7 steps): 15 s on 4 vCPUs (AMD EPYC).", "r²SCAN single point with band energies (10 atoms, 50 k-points, bands at 121 k-points): 7 s on 16 vCPUs (AMD EPYC).", "r²SCAN single point with band energies, 2 runs (10 atoms, 50 k-points): 7 s (bands at 9 k-points) and 10 s (bands at 33 k-points) on 4 vCPUs (AMD EPYC).", "r²SCAN+SOC single point with band energies (10 atoms, 36 k-points, bands at 14 k-points): 8 s on 16 vCPUs (AMD EPYC).", "Together these used 9.0 vCPU-minutes."]}}